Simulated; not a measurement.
{"formula": "Ca2LaGa6", "space_group": "P6/mmm", "property": "electric field gradients and quadrupole couplings", "method": {"name": "r²SCAN", "program": "dft", "known_error": "In our tests on 74 crystals, 83 quadrupole couplings of various elements lay typically 10% from the measured ones, and within 25% four times in five, though small ones can be far off."}, "notes": ["The gradients are for atoms at rest. Vzz is the tensor's principal value of largest size. A coupling is the size of eQVzz/h, for the isotope's tabulated quadrupole moment Q (Stone, IAEA, INDC(NDS)-0833, 2021)."], "caution": "Some of these results are doubtful; see the notes after them.", "structure": {"cell": {"a": 7.357, "c": 4.475}, "sites": [["Ca", "2c", "1/3", "2/3", 0], ["La", "1a", 0, 0, 0], ["Ga", "6k", 0.334, 0, 0.5]], "relaxed_in": "r²SCAN", "starting_structure": "a calculated one from the Alexandria database"}, "values": {"sites": {"Ca": {"Vzz_1e21_V_per_m2": 0.43, "asymmetry": 0.0, "isotope": "43Ca", "quadrupole_coupling_size_MHz": 0.429, "highest_NQR_line_MHz": 0.092}, "La": {"Vzz_1e21_V_per_m2": null}, "Ga": {"Vzz_1e21_V_per_m2": -2.93, "asymmetry": 0.93, "Vzz_axis": "at right angles to c (towards a neighbouring Ga)", "isotope": "69Ga", "quadrupole_coupling_size_MHz": 12.1, "highest_NQR_line_MHz": 6.88}}}, "ground_state": {"method": "r²SCAN", "program": "dft", "energy_above_hull_meV_per_atom": 16, "magnetic_order": "none"}, "notes_on_the_results": {"notes": ["In 10²¹ V/m², Vzz comes out as −0.32 (asymmetry 0.00) at La. That isn't given as a value, since it changes much with the k-points.", "By Löwdin's projections, Ga's p orbital along the axis of Vzz holds 0.79 electrons, and the two across it 0.81 each on average. These counts move charge from anions to cations, so they compare only between sites with like neighbours, and to about 0.03 electron. In our tests an imbalance of under 0.2 electron followed the gradient poorly.", "At Ca, a coarser mesh of k-points may change the gradient by up to a quarter, or by 0.04 × 10²¹ V/m² where it is small.", "Where the asymmetry is near 1, Vzz's sign and axis say little."]}, "run_times": {"this_property": ["r²SCAN single point with electric field gradients (9 atoms, 2,178 k-points): 15 s on 16 vCPUs (AMD EPYC).", "r²SCAN single point with electric field gradients (9 atoms, 1,134 k-points): 20 s on 4 vCPUs (AMD EPYC).", "r²SCAN single point (9 atoms, 539 k-points): 23 s on 4 vCPUs (AMD EPYC).", "Together these used 6.9 vCPU-minutes."]}}